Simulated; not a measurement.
{"formula": "Ag3CuSb3Se8", "space_group": "R-3m", "property": "band gap", "method": {"name": "HSE06, without phonons or spin–orbit coupling", "program": "dft", "known_error": "In our tests HSE06 left no gap in two magnets that are measured to have one of about 1 eV or more."}, "notes": ["The calculation keeps the crystal's symmetry, so it could miss a gap that needs orbitals or charges to order, or atoms to pair.", "The remaining notes are on the crystal's structure and ground state.", "r²SCAN can give a metal moments that are too large, or that the real one lacks, and can choose the wrong order."], "values": {"band_gap_eV": 0.0, "sizes_of_the_largest_moments_within_atomic_spheres_μB": {"Cu": 0.38, "Se": 0.12}}, "structure": {"cell": {"a": 7.9, "c": 19.666}, "sites": [["Ag", "9d", 0.5, 0, 0.5], ["Cu", "3a", 0, 0, 0], ["Sb", "9e", 0.5, 0, 0], ["Se", "6c", 0, 0, 0.2481], ["Se", "18h", 0.1542, 0.8458, 0.079]], "relaxed_in": "r²SCAN", "starting_structure": "a calculated one from the Alexandria database"}, "ground_state": {"method": "r²SCAN", "program": "dft", "energy_above_hull_meV_per_atom": 66, "band_gap_eV": 0.0, "band_gap_with_spin_orbit_eV": 0.0, "magnetic_order": "ferromagnetic"}, "notes_on_the_results": {"notes": ["Neither spin has a gap at the Fermi level in HSE06."]}, "run_times": {"this_property": ["HSE06 single point with band energies (15 atoms, 50 k-points, bands at 8 k-points, spin-polarised): 3.3 min on 16 vCPUs (Intel Xeon).", "HSE06 single point with band energies (15 atoms, 50 k-points, bands at 8 k-points, spin-polarised): 2.4 min on 32 vCPUs (Intel Xeon).", "PBEsol+U single point, 6 runs (15 atoms, 2×2×2 k-mesh, spin-polarised): 7 to 17 s each on 4 vCPUs, summing to 76 s.", "PBEsol+U search for the lowest filling of the orbitals (15 atoms, 2×2×2 k-mesh, spin-polarised, light settings): 13 s on 4 vCPUs (AMD EPYC).", "Together these used 2.3 vCPU-hours."]}}